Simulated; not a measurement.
{"formula": "NaEuPS4", "space_group": "P2_1/m", "property": "magnetic ordering temperature, exchange couplings and magnons", "method": {"name": "r²SCAN+U (U = 5.4 eV on Eu) linear response, with a classical Monte Carlo", "program": "The DFT code and UppASD 6.0.2", "known_error": "It gave 0.5 to 2.9 times the measured one, and came within a quarter for none."}, "notes": ["These values belong to the calculated collinear order, which may well not be the real one, and another order would have others.", "The spins are turned slightly, with all the electrons free to relax, and the energy is mapped on E = −Σ J e·e over pairs of unit vectors, so a positive J favours parallel spins.", "The Curie–Weiss temperature is much rougher than an ordering temperature, and can have the wrong sign where couplings compete.", "A coupling's neighbours are the number of such pairs that an atom of its first site has, on average.", "With the same couplings, quantum spins S would have mean-field and Curie–Weiss temperatures (S + 1)/S times as large as these classical ones.", "The model leaves out the spins' dipolar energy, which matters where they order at a few kelvin.", "With a U the couplings and magnons may still be too strong. Classical spins order too low, which can hide that in the temperature.", "The remaining notes are on the crystal's structure and ground state.", "r²SCAN can make the volume of a compound of divalent Eu 5% too small.", "r²SCAN puts europium's filled 4f states too high, so the real gap may be much wider than r²SCAN's.", "r²SCAN can choose the wrong magnetic order, or give one to a crystal that really has none."], "caution": "Some of these results are doubtful; see the notes after them.", "values": {"curie_temperature_K": 1.6, "mean_field_temperature_K": 3.3, "curie_weiss_temperature_K": 3.3, "model_keeps_the_order": true, "magnon_bandwidth_meV": 0.44, "spin_wave_stiffness_meV_Å2": 0.38, "exchange_stiffness_pJ_per_m": 0.01, "mean_spins_with_what_they_induce_μB": {"Eu": 7.0}, "chief_couplings": [{"pair": "Eu–Eu", "distance_Å": 4.32, "neighbours": 2, "J_meV": 0.31}, {"pair": "Eu–Eu", "distance_Å": 5.07, "neighbours": 2, "J_meV": 0.07}, {"pair": "Eu–Eu", "distance_Å": 6.51, "neighbours": 2, "J_meV": 0.07}, {"pair": "Eu–Eu", "distance_Å": 6.56, "neighbours": 2, "J_meV": -0.02}]}, "structure": {"cell": {"a": 6.508, "b": 6.556, "c": 8.225, "beta": 104.73}, "sites": [["Na", "2e", 0.2309, 0.25, 0.0451], ["Eu", "2e", 0.2234, 0.25, 0.546], ["P", "2e", 0.7828, 0.25, 0.7059], ["S", "2e", 0.5763, 0.25, 0.853], ["S", "2e", 0.6377, 0.25, 0.4533], ["S", "4f", 0.0171, 0.5029, 0.2455]], "relaxed_in": "r²SCAN", "starting_structure": "a calculated one from the Open Quantum Materials Database"}, "ground_state": {"method": "r²SCAN", "program": "dft", "energy_above_hull_meV_per_atom": 10, "magnetic_order": "ferromagnetic", "kind_of_order_is_decided_in_this_method": false}, "notes_on_the_results": {"notes": ["Europium's couplings are weak, so they can be sensitive to the PAW data, to the U, and to the orbitals on which that acts, which here are orthogonalised pseudo-atomic ones.", "In this calculation it is an insulator.", "All of one atom's couplings add up to: Eu +0.86 meV. The model fades them out between 7 and 14 Å, and each sum is of the faded ones, though the chief couplings are given whole.", "In the model this order is stable against every small turn, so no spiral, canting or other order lies lower.", "In one direction its order has next to no stiffness, since its layers or chains are hardly coupled or since couplings cancel, and a lone layer or chain of such spins never quite orders. So the Monte Carlo's figure is only an estimate: the temperature at which the order spreads across the finite sample that was simulated, or across one of its layers. Whether and where the real crystal orders would depend on its anisotropy and on quantum fluctuations, which are left out.", "The magnons are from linear spin-wave theory without anisotropy. Their stiffness is the geometric mean of three principal values that run from 0.04 to 1.5 meV Å².", "The response is on a k-mesh of 60 points, with a smearing of 0.05 eV.", "The remaining notes are on the crystal's structure and ground state.", "The crystal lies 10 meV per atom above another structure of this formula, one from our own calculations in space group Ama2.", "The magnetic order is undecided, since the lowest states are too close to rank with confidence."]}, "run_times": {"this_property": ["r²SCAN+U single point (14 atoms, 48 k-points, spin-polarised, light settings): 21 s on 4 vCPUs (Intel Xeon).", "r²SCAN+U single point with exchange couplings (14 atoms, 60 k-points, spin-polarised): 3.7 min on 8 vCPUs (Intel Xeon).", "UppASD, classical Heisenberg Monte Carlo temperature scan with the model's ground state and spin waves (2 spins and 66 couplings per cell, supercells of some thousands of spins): 1.7 min on 2 vCPUs (Intel Xeon).", "Together these used 34 vCPU-minutes."]}}